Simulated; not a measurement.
{"formula": "LaCo2Ga2", "space_group": "Fmmm", "property": "relaxed structure and formation energy", "method": {"name": "r²SCAN", "program": "dft", "known_error": "On magnetic metals in our tests, it missed measured formation enthalpies by 0.08 eV per atom and volumes by 2% on average. Its competing phases and elements may have used any of our builds. Put on one zero, their energies agreed within 0.13 meV per atom in nine of ten, but about one magnetic run in fifty ended in another state."}, "notes": ["A learned potential took the relaxation's first steps, and DFT finished it. No distortion of lower symmetry was looked for, except any that an order of spins or orbitals brings, so the crystal may be unstable against one.", "The hull is built from a list of measured and predicted phases of these elements, in the same method. Most of those were relaxed by a learned potential and then loosely by DFT, which in a few left the potential's cell as it was.", "In our tests the cohesive energies of 22 transition metals missed by 0.4 eV per atom on average, and a compound carries its elements' errors in proportion.", "The states at the Fermi level are averaged over about 0.1 eV.", "The formation energy is relative to double hcp La, ferromagnetic fcc Co (lower in r²SCAN than its usual form) and α-Ga.", "r²SCAN puts the magnetic metals Cr, Fe and Co too low in energy beside many of their compounds, so one that has been made can seem unstable, most of all where that element is among its competing phases. In our tests, the formation energies of CoSb, Co₂P, Zr₂Co, HfCo₂, FeGe, FeSi and Cr₃Si lay about 0.1 to 0.2 eV per atom above measured ones, but those of Pt's alloys with Cr or Fe (CrPt₃, FePt, FePt₃ and Fe₃Pt) lay about as far below.", "r²SCAN can give a metal moments that are too large, or that the real one lacks, and can choose the wrong order."], "caution": "Some of these results are doubtful; see the notes after them.", "structure": {"cell": {"a": 5.622, "b": 6.452, "c": 9.643}, "sites": [["La", "4a", 0, 0, 0], ["Co", "8i", 0, 0, 0.3835], ["Ga", "8f", 0.25, 0.25, 0.25]], "relaxed_in": "r²SCAN", "before_relaxation": {"source": "a calculated one from the Alexandria database", "space_group": "Fmmm", "cell": {"a": 5.522, "b": 6.504, "c": 9.724}, "sites": [["La", "4a", 0, 0, 0], ["Co", "8i", 0, 0, 0.3837], ["Ga", "8f", 0.25, 0.25, 0.25]]}}, "values": {"formation_energy_eV_per_atom": -0.297, "energy_above_hull_meV_per_atom": 195, "cohesive_energy_eV_per_atom": 4.11, "band_gap_eV": 0.0, "states_at_fermi_level_per_eV_per_atom": 0.43, "unenhanced_sommerfeld_coefficient_mJ_per_K2_per_mol_of_atoms": 1.02, "density_g_per_cm3": 7.52, "volume_Å3_per_atom": 17.49, "magnetic_order": "antiferromagnetic", "kind_of_order_is_decided_in_this_method": true, "net_moment_μB_per_formula_unit": 0.0, "dimensions_of_bonding": 3, "is_polar": false, "nearest_neighbours_Å": {"Co–Co": 2.25, "Co–Ga": 2.5, "La–Co": 3.03}, "neighbours": {"La": "8 Co (4 at 3.03 and 4 at 3.42 Å) and 8 Ga at 3.22 Å", "Co": "1 Co at 2.25 Å, 4 Ga at 2.50 Å and 4 La (2 at 3.03 and 2 at 3.42 Å)", "Ga": "4 Co at 2.50 Å, 2 Ga at 2.81 Å and 4 La at 3.22 Å"}, "lowest_mixture_of_other_formulas": [{"formula": "LaGa2", "space_group": "P6/mmm", "share_of_atoms": 0.6, "formation_energy_eV_per_atom": -0.819, "structure_is_from": "the Materials Project"}, {"formula": "Co", "share_of_atoms": 0.4}], "energy_above_that_mixture_meV_per_atom": 195}, "notes_on_the_results": {"notes": ["Another structure of this formula, one from Alexandria in space group I4/mmm, lies 50 meV per atom below the crystal. That structure has a formation energy of −0.347 eV per atom and 17.8 Å³ per atom, and is listed with 5 atoms in its primitive cell. On its own mesh of k-points, that structure's gap is zero in r²SCAN.", "In its magnetic order, a distortion shifts atoms by up to 0.04 Å, which is averaged out in the structure that is given."]}, "run_times": {"relaxation_and_ground_state": ["The learned potential PET-OMat, first guess at the structure, which DFT may not use (5 atoms): 5 s on 4 vCPUs (AMD EPYC).", "r²SCAN single point, 12 runs: from 10 s (5 atoms, 128 k-points, spin-polarised) to 50 s (10 atoms, 256 k-points, spin-polarised, light settings) on 4 vCPUs (Intel Xeon), summing to 5.1 min.", "r²SCAN single point, 8 runs (spin-polarised): from 7 s (10 atoms, 576 k-points) to 41 s (20 atoms, 96 k-points, light settings) on 16 vCPUs, summing to 2.7 min.", "r²SCAN relaxation, 5 runs (spin-polarised): from 17 s (5 atoms, 480 k-points, 2 steps) to 23 s (10 atoms, 240 k-points, 7 steps) on 16 vCPUs, summing to 94 s.", "r²SCAN single point with band energies (20 atoms, 288 k-points, bands at 123 k-points, spin-polarised): 2.4 min on 16 vCPUs (Intel Xeon).", "Together these used 2.1 vCPU-hours."]}}